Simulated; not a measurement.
{"formula": "Ba2Zn2O2TeSe", "space_group": "P3m1", "property": "refractive index and optical absorption", "method": {"name": "r²SCAN by independent particles, moved to HSE06's gap, without excitons, local fields, phonons or spin–orbit coupling", "program": "dft", "known_error": "In our tests on 54 crystals with direct gaps over 1.2 eV, it missed the refractive index measured below the gap by 3% on average, while Abbe numbers were about a quarter too high, and absorption near the edge was often only half the measured."}, "notes": ["If p, d or f levels of Te form a band edge, spin–orbit coupling mixes them, which can brighten a weak or forbidden transition, though not one that parity forbids.", "The onsets share the error of HSE06's gap. In our tests on 150 semiconductors to which it gave 1 to 4 eV, HSE06 missed the measured gap by 0.3 eV on average, and was up to about 1 eV too narrow in ionic ones.", "The remaining notes are on the crystal's structure and ground state.", "The gap of an oxide of Zn, Cd, In or tetravalent Sn in r²SCAN is often half the real one.", "With spin–orbit coupling a gap in r²SCAN is usually too narrow, so it needn't be nearer the real one than the gap without."], "caution": "Some of these results are doubtful; see the notes after them.", "structure": {"cell": {"a": 4.248, "c": 12.517}, "sites": [["Ba", "1a", 0, 0, 0], ["Ba", "1b", "1/3", "2/3", 0.4819], ["Zn", "1c", "2/3", "1/3", 0.2711], ["Zn", "1c", "2/3", "1/3", 0.7892], ["O", "1c", "2/3", "1/3", 0.4217], ["O", "1c", "2/3", "1/3", 0.9403], ["Te", "1a", 0, 0, 0.7044], ["Se", "1b", "1/3", "2/3", 0.2038]], "relaxed_in": "r²SCAN", "starting_structure": "a calculated one from the Open Quantum Materials Database"}, "values": {"refractive_index_at_long_wavelengths": 2.27, "electronic_permittivity": 5.16, "refractive_index_at_589_nm": 2.41, "refractive_index_at_589_nm_by_polarisation": {"across c": 2.5, "along c": 2.21}, "birefringence_at_long_wavelengths": 0.212, "birefringence_at_589_nm": 0.291, "abbe_number": null, "onset_of_direct_absorption_at_1_per_μm_eV": 3.02, "onset_above_band_gap_eV": 1.08, "onset_of_direct_absorption_at_10_per_μm_eV": 3.35, "direct_absorption_at_589_nm_per_μm": 0.082, "efficiency_of_an_ideal_solar_cell_0.5_μm_thick_by_direct_absorption_percent": 4.3}, "ground_state": {"method": "r²SCAN", "program": "dft", "energy_above_hull_meV_per_atom": 43, "magnetic_order": "none"}, "notes_on_the_results": {"notes": ["Every transition is moved up by 0.46 eV, which makes the least direct gap 1.94 eV, as in HSE06. That is also its band gap.", "The transition across r²SCAN's least direct gap, at Γ, is weak: its Kane energy 2|p|²/m is 0.12 eV, as a mean over polarisations (0.18 across c and 0.00 along c). That is summed over the 2 transitions within about 0.03 eV of the lowest. The first transition at that point whose mean Kane energy is 1 eV or more lies 1.09 eV higher.", "Direct absorption that is under 1 per μm, but can still matter in a thick piece, begins at the least direct gap of 1.94 eV.", "The polarisations' onsets lie close together: their spread, from where one reaches 1 per μm to where all do, is 0.06 eV.", "Up to 9 eV, the mean ε₂, smoothed, has peaks of 8.2 at 4.6 eV, 7.1 at 5.8 eV and 8.9 at 6.7 eV.", "Light of 589 nm lies above the direct gap, so the index there is the real part of a complex one, which we haven't tested and which can change fast with the wavelength. The mean index rises by 0.1211 from 656 to 486 nm, for an Abbe number of 11.6, which doesn't count, since the crystal absorbs at or near those wavelengths.", "Sunlight (AM1.5G) offers 16.0 mA/cm² above the band gap of 1.94 eV, of which a film 500 nm thick on a mirror, with no reflection at its front, absorbs 2.9. With only the radiative loss of a perfect absorber with that gap, a film's efficiency would be 4.3%.", "Spin–orbit coupling, which is left out, narrows the least direct gap by 0.29 eV, and may move the onsets by as much. The absorption at 589 nm could then be much stronger."]}, "run_times": {"this_property": ["HSE06 single point with band energies (8 atoms, 144 k-points, bands at 1 k-point): 51 s on 16 vCPUs (AMD EPYC).", "r²SCAN single point with independent-particle optics, 2 runs (8 atoms, 144 k-points): 14 s (1 k-point for the optics, 23 empty bands) and 2.9 min (47 empty bands) on 4 vCPUs (AMD EPYC).", "Together these used 26 vCPU-minutes."]}}